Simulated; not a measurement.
{"formula": "Sr16Mn8O29", "space_group": "P1", "property": "effective masses", "method": {"name": "r²SCAN+U without spin–orbit coupling or phonons, as the bare bands' conductivity masses, averaged over each edge's carriers at 300 K", "program": "The DFT code and BoltzTraP2 26.3.1"}, "notes": ["A carrier's mass is the harmonic mean over directions.", "The distance to the next band is the least at one k-point, among the states within 0.1 eV of the edge.", "A density-of-states mass is that of one band with both spins which would hold as many carriers.", "The moments are held in their order, which a real crystal may have lost at 300 K. Another order, even of nearly the same energy, can halve or double a heavy mass.", "Values are capped at 50 mₑ. A heavier mass is only rough, and the interpolation's noise can make it far too light.", "These masses can depend strongly on the U, and with the same U two codes differed by a quarter in one of our tests. Real carriers in such a crystal may hop as small polarons, which are left out.", "Coordinates of k are in the reciprocal axes of the conventional cell.", "The remaining notes are on the crystal's structure and ground state.", "In our tests on oxides, the gap in r²SCAN with a U missed measured ones by 0.5 eV on average, and was about as often too wide as too narrow.", "r²SCAN+U can choose the wrong magnetic order, or give one to a crystal that really has none."], "caution": "Some of these results are doubtful; see the notes after them.", "values": {"electron_mass_mₑ": 2.5, "electron_masses_by_direction_mₑ": {"along [111]": 0.86, "at 17° from a": 22, "at 8° from [01−1]": "over 50"}, "electron_density_of_states_mass_mₑ": 4.2, "effective_density_of_conduction_states_at_300_K_per_cm3": 2.1e+20, "conduction_bottom_at": "zone-boundary point k = (0, 0.5, −0.5)", "distance_to_the_next_conduction_band_of_its_spin_eV": 0.68, "distance_to_the_conduction_bottom_of_the_other_spin_eV": 0.03, "hole_mass_mₑ": 20, "hole_masses_by_direction_mₑ": {"at 20° from [110]": 13, "at 20° from c": 16, "at 23° from [1−10]": "over 50"}, "hole_density_of_states_mass_mₑ": 12, "effective_density_of_valence_states_at_300_K_per_cm3": 9.9e+20, "valence_top_at": "zone-boundary point k = (0, 0.5, 0)", "distance_to_the_next_valence_band_of_its_spin_eV": 0.12, "distance_to_the_valence_top_of_the_other_spin_eV": 0.01}, "structure": {"cell": {"a": 6.829, "b": 10.244, "c": 10.803, "alpha": 90.12, "beta": 90.06, "gamma": 104.39}, "sites": [["Sr", "1a", 0, 0, 0], ["Sr", "1a", 0.0031, 0.9868, 0.5052], ["Sr", "1a", 0.1775, 0.5864, 0.2625], ["Sr", "1a", 0.1966, 0.6032, 0.765], ["Sr", "1a", 0.2336, 0.231, 0.2506], ["Sr", "1a", 0.2566, 0.2436, 0.7556], ["Sr", "1a", 0.4243, 0.8469, 0.5083], ["Sr", "1a", 0.4464, 0.8504, 0.0034], ["Sr", "1a", 0.4817, 0.493, 0.512], ["Sr", "1a", 0.5067, 0.491, 0.01], ["Sr", "1a", 0.6766, 0.0841, 0.2491], ["Sr", "1a", 0.6817, 0.1011, 0.7543], ["Sr", "1a", 0.7359, 0.7343, 0.2607], ["Sr", "1a", 0.754, 0.7502, 0.764], ["Sr", "1a", 0.9284, 0.3508, 0.0065], ["Sr", "1a", 0.9446, 0.3374, 0.5082], ["Mn", "1a", 0.2128, 0.9153, 0.253], ["Mn", "1a", 0.2171, 0.921, 0.7595], ["Mn", "1a", 0.463, 0.1677, 0.006], ["Mn", "1a", 0.4708, 0.1692, 0.5055], ["Mn", "1a", 0.7111, 0.4151, 0.2613], ["Mn", "1a", 0.7202, 0.4201, 0.755], ["Mn", "1a", 0.9581, 0.665, 0.5085], ["Mn", "1a", 0.9725, 0.6725, 0.0078], ["O", "1a", 0.081, 0.7852, 0.6406], ["O", "1a", 0.083, 0.7872, 0.3686], ["O", "1a", 0.105, 0.8057, 0.8946], ["O", "1a", 0.1811, 0.5826, 0.5182], ["O", "1a", 0.2142, 0.6006, 0.018], ["O", "1a", 0.2276, 0.2493, 0.0065], ["O", "1a", 0.2474, 0.2538, 0.4965], ["O", "1a", 0.3286, 0.0307, 0.1207], ["O", "1a", 0.3331, 0.036, 0.6332], ["O", "1a", 0.3464, 0.0525, 0.8748], ["O", "1a", 0.355, 0.0552, 0.3773], ["O", "1a", 0.4355, 0.8269, 0.2478], ["O", "1a", 0.4525, 0.8436, 0.7581], ["O", "1a", 0.471, 0.4831, 0.2682], ["O", "1a", 0.4962, 0.5072, 0.7495], ["O", "1a", 0.5781, 0.284, 0.142], ["O", "1a", 0.5889, 0.2944, 0.8905], ["O", "1a", 0.6056, 0.3056, 0.6195], ["O", "1a", 0.6988, 0.0931, 0.0047], ["O", "1a", 0.7109, 0.096, 0.4976], ["O", "1a", 0.721, 0.7375, 0.5163], ["O", "1a", 0.748, 0.7572, 0.0163], ["O", "1a", 0.8163, 0.5204, 0.4042], ["O", "1a", 0.8502, 0.549, 0.8674], ["O", "1a", 0.8532, 0.5554, 0.1361], ["O", "1a", 0.9321, 0.3286, 0.2658], ["O", "1a", 0.9616, 0.3494, 0.7485], ["O", "1a", 0.9705, 0.9831, 0.2447], ["O", "1a", 0.9809, -0.0006, 0.7562]], "relaxed_in": "r²SCAN+U (U = 1.7 eV on Mn)", "starting_structure": "a calculated one from the Materials Project"}, "ground_state": {"method": "r²SCAN+U", "program": "dft", "energy_above_hull_meV_per_atom": 0, "magnetic_order": "ferrimagnetic"}, "notes_on_the_results": {"notes": ["Electrons, whose edge lies at the zone-boundary point k = (0, 0.5, −0.5): 0.86 mₑ along [111], 22.0 at 17° from a and 76 at 8° from [01−1], with a harmonic mean of 2.47. Their density-of-states mass, that of one band with both spins which would hold as many carriers as all their valleys do, is 4.18 mₑ. At the edge's own wavevector, the next band of its spin lies 0.87 eV higher. Among the states within 0.1 eV of the edge, that vertical distance falls to about 0.68 eV. The other spin's edge lies about 0.03 eV higher.", "Holes, whose edge lies at the zone-boundary point k = (0, 0.5, 0): 13.1 mₑ at 20° from [110], 16.1 at 20° from c and 120 at 23° from [1−10], with a harmonic mean of 20.5. Their density-of-states mass, that of one band with both spins which would hold as many carriers as all their valleys do, is 11.6 mₑ. At the edge's own wavevector, the next band of its spin lies 0.28 eV lower. Among the states within 0.1 eV of the edge, that vertical distance falls to about 0.12 eV. The other spin's edge lies about 0.01 eV lower.", "The gap of these bands, 1.58 eV, is well under HSE06's, 2.66, but HSE06 can overstate the gaps of such compounds, so either may be the nearer.", "The remaining notes are on the crystal's structure and ground state.", "Its opposed Mn moments are equal, as in an antiferromagnet, and it counts as ferrimagnetic only because no symmetry relates their sites."], "on_the_method": {"known_error": "We have no test on magnets or on bands as narrow as its holes', whose masses depend strongly on the functional and the U, and whose real carriers often hop as small polarons."}}, "run_times": {"this_property": ["r²SCAN+U single point with band energies, 9 runs (53 atoms, 64 k-points, spin-polarised): from 4.0 min (bands at 38 k-points) to 17 min (bands at 160 k-points) on 16 vCPUs, summing to 80 min.", "BoltzTraP2, band interpolation and Boltzmann transport (53 atoms, 12 bands, 549 irreducible k-points): 5 s on 4 vCPUs (Intel Xeon).", "Together these used 21 vCPU-hours."]}}